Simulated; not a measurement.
{"formula": "CaMnGe2O6", "space_group": "C2/c", "property": "refractive index and optical absorption", "method": {"name": "r²SCAN+U by independent particles, moved to HSE06's gap, without excitons, local fields, phonons or spin–orbit coupling", "program": "dft", "known_error": "We have no test on magnets, and in our tests on 54 other crystals with direct gaps over 1.2 eV, it missed the refractive index measured below the gap by 3% on average."}, "notes": ["In a magnet one shift for all transitions is crude, and those within an ion's own shell, which colour many such crystals, are missing.", "The onsets share the error of HSE06's gap. In our tests on eight chalcogenides of divalent manganese, HSE06 missed the measured gap by 0.3 eV on average, and was about 1 eV too narrow in the one oxide.", "The remaining notes are on the crystal's structure and ground state.", "In our tests on oxides of divalent Mn or Ni, the gap in r²SCAN with a U was mostly too narrow, by up to 1.8 eV.", "r²SCAN+U can choose the wrong magnetic order, or give one to a crystal that really has none."], "values": {"refractive_index_at_long_wavelengths": 1.82, "electronic_permittivity": 3.31, "refractive_index_at_589_nm": 1.85, "refractive_index_at_589_nm_by_polarisation": {"at 21° from c": 1.82, "along b": 1.85, "at 35° from a": 1.88}, "birefringence_at_long_wavelengths": 0.055, "birefringence_at_589_nm": 0.059, "abbe_number": 35, "onset_of_direct_absorption_at_1_per_μm_eV": 3.8, "onset_above_band_gap_eV": 0.88, "onset_of_direct_absorption_at_10_per_μm_eV": 5.5, "direct_absorption_at_589_nm_per_μm": 0, "efficiency_of_an_ideal_solar_cell_0.5_μm_thick_by_direct_absorption_percent": 0.8}, "structure": {"cell": {"a": 10.289, "b": 9.114, "c": 5.471, "beta": 104.27}, "sites": [["Ca", "4e", 0, 0.1942, 0.25], ["Mn", "4e", 0, 0.5919, 0.25], ["Ge", "8f", 0.2139, 0.0976, 0.7666], ["O", "8f", 0.1131, 0.4038, 0.1426], ["O", "8f", 0.134, 0.2566, 0.6477], ["O", "8f", 0.1432, 0.0323, 0.0166]], "relaxed_in": "r²SCAN+U (U = 1.7 eV on Mn)", "starting_structure": "a calculated one from the Materials Project"}, "ground_state": {"method": "r²SCAN+U", "program": "dft", "energy_above_hull_meV_per_atom": 0, "magnetic_order": "antiferromagnetic"}, "notes_on_the_results": {"notes": ["Every transition is moved up by 0.97 eV, which makes the least direct gap 3.18 eV, as in HSE06. The band gap in HSE06 is 2.91 eV, and without phonons nothing is absorbed between the two.", "The transition across r²SCAN+U's least direct gap, at Γ, is forbidden or nearly so: its Kane energy 2|p|²/m is under 0.01 eV. The first transition at that point whose mean Kane energy is 1 eV or more lies 1.86 eV higher.", "Direct absorption that is under 1 per μm, but can still matter in a thick piece, begins at the least direct gap of 3.18 eV.", "Some polarisation reaches 1 per μm at 3.73 eV, and at 3.84 eV all of them do, a spread of 0.11 eV.", "Sunlight (AM1.5G) offers 2.4 mA/cm² above the band gap of 2.91 eV, of which a film 500 nm thick on a mirror, with no reflection at its front, absorbs 0.3. With only the radiative loss of a perfect absorber with that gap, a film's efficiency would be 0.8%."]}, "run_times": {"this_property": ["HSE06 single point with band energies (20 atoms, 36 k-points, bands at 1 k-point, spin-polarised): 3.4 min on 16 vCPUs (Intel Xeon).", "r²SCAN+U single point with independent-particle optics, 2 runs (20 atoms, 144 k-points, spin-polarised): 97 s (1 k-point for the optics, 48 empty bands) and 35 min (76 empty bands) on 16 vCPUs.", "Together these used 11 vCPU-hours."]}}